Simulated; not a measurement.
{"formula": "Sr3SmRhO6", "space_group": "R-3c", "property": "barrier to an ion's migration", "of": {"ion": "Sr", "charge": 2, "mechanism": "interstitial", "path": "the easiest that leads in all three directions"}, "method": {"name": "r²SCAN in a supercell, on paths from nudged elastic bands in the learned potential PET-OMat", "program": "Our DFT code, with UPET 0.3.1 and ASE 3.30 for the paths", "known_error": "For insulators' own interstitials we have compared only four barriers with measurements, and plain r²SCAN was 0.2 to 0.4 eV too low for F in three fluorites, and 0.06 for Ag in AgBr; the highest of those barriers is about 1.0 eV."}, "notes": ["The barrier is the least energy, above the lowest form of one isolated interstitial, at which the hops that were found join into one network in three directions. The energy to make the interstitial, its binding to other defects, and zero-point motion are left out.", "The supercell has 66 atoms and repeats every 9.8 Å, with the crystal's lattice held. The interstitial is made by adding Sr²⁺, against a uniform background charge, so no polaron goes with it.", "The potential's own figures, the hops' lengths and the size corrections come from structures that the learned potential PET-OMat relaxed and DFT didn't. The potential was trained on PBE, and has no notion of charge.", "Each energy has its own size correction, for the strain between the defect and its periodic copies, which the potential finds in a cell of 198 atoms. By a sum over point charges, the charge's interaction with its copies makes the barrier too high by about 0.5 eV divided by the static permittivity, which wasn't calculated.", "The search follows a limited number of forms and hops, and can miss a lower path.", "Fixed settings of the search for hops, unless a run says otherwise: BFGS relaxes the defect's forms to 0.015 eV/Å or for 150 steps, whichever comes first. Each hop is first relaxed halfway along, in up to 5 of the roomiest ways past the atoms in between. Only hops that may bear on a barrier, and a few more, get a band, by one of those ways. Another way gets one only if its middle lies below that band's top, so a lower way can be missed. A band starts with 5 to 9 images between its ends, and has springs of 1 eV/Å² and the improved tangent. FIRE moves it to 0.3 eV/Å or for 25 steps, and then, with its top image climbing and looser limits for the others, to 0.04 eV/Å or for 80 steps. A band that passes a resting place is split there. A top image that hasn't settled is then moved on its own, by BFGS. A hop is given up if its ends relax to other places, if over 0.12 eV/Å is left on its top image, or if an atom jumps over 2.2 Å between images. In a larger cell BFGS relaxes each form and saddle to 0.01 eV/Å or for 110 steps, with a saddle kept from moving along its unstable mode, or along its band if none is found. It counts as lost there if its fastest atom's distance to one of its 4 nearest neighbours changes by over 0.3 Å. Any band still running 120 minutes into the search is stopped, and so is any relaxation at 180 minutes.", "Fixed settings of the denser bands in PET-OMat: up to 12 hops that still have no saddle, and may decide the easiest path or the barrier that was asked for, get such bands from two starts, and keep the lower. Those have 7 to 35 images between their ends, whatever number the run has set, and springs of 5 eV/Å². FIRE moves them whole for up to 250 steps, and only then do their top images climb, by BFGS. They are given up 220 minutes into the search, and in this potential the search's other two limits on time are 180 minutes longer than usual.", "Fixed settings of DFT's correction of a hop: it takes up to 10 quasi-Newton steps, which start from the potential's force constants and move no atom over 0.2 Å. They end once the next is predicted to change the energy by under 0.02 eV, or 0.06 after the last that is allowed, and that change is added. A saddle whose first forces reach 0.15 eV/Å (rms) is also tested by a step off it, if any step is left.", "The remaining notes are on the crystal's structure and ground state.", "Sm is calculated as trivalent, with its 4f electrons held in the core, so their moment and levels are left out. Its PAW file is pslibrary's, regenerated with an added f projector that was set by agreement with VASP.", "Sm's empty 4f level may really lie below the conduction band, and narrow the gap.", "The gap in r²SCAN is usually too narrow, unless a real 4f level lies inside it."], "caution": "Some of these results are doubtful; see the notes after them.", "structure": {"cell": {"a": 9.808, "c": 11.466}, "sites": [["Sr", "18e", 0.3698, 0, 0.25], ["Sm", "6a", 0, 0, 0.25], ["Rh", "6b", 0, 0, 0], ["O", "36f", 0.0235, 0.1816, 0.3908]], "relaxed_in": "r²SCAN", "starting_structure": "a calculated one from the Materials Project"}, "values": {"barrier_in_all_three_directions_eV": 1.5, "hops_calculated_in_DFT": [{"between": "two like interstitial sites", "atoms_move_by_Å": [3.16, 2.13], "saddle_above_the_lowest_form_eV": 1.5}], "neighbours_of_the_ion_that_moves_farthest": {"at_the_limiting_saddle": "3 O at 2.13 to 2.46 Å, 2 more O at 2.64 to 2.90 Å and 1 Rh at 2.96 Å", "nearest_other_atom_there": "Sr at 2.57 Å", "nearest_O_there_had_they_not_moved": "1.50 to 2.50 Å", "nearest_O_when_it_is_on_its_lattice_site": "8 at 2.55 to 2.74 Å"}, "size_correction_in_the_barrier_eV": -0.21, "by_the_learned_potential_alone": {"barrier_in_all_three_directions_eV": 1.4, "energies_along_the_limiting_hop_without_size_correction_eV": [0.0, 0.34, 1.08, 1.61, 1.0, 0.37, 0.01], "limiting_hop_bows_by_Å": 0.4}}, "ground_state": {"method": "r²SCAN", "program": "our DFT code", "energy_above_hull_meV_per_atom": 0, "magnetic_order_without_4f_moments": "none"}, "notes_on_the_results": {"notes": ["As the potential relaxes it, without DFT, the interstitial is at (0.44, 0.11, 0.08), with 6 O at 2.29 to 2.59 Å, 1 Sm at 2.66 Å and 2 Sr at 2.75 Å.", "On the potential's interstitial and saddle, r²SCAN found forces of 0.16 eV/Å (rms). Relaxing them in r²SCAN moved atoms by up to 0.05 Å. That took 1 step for the interstitial and 1 step for the saddle.", "Of 8 candidate hops, the potential has a finished band for each. With no correction for the cell's size, it has the limiting hop's top at 1.61 eV. The lowest hops that this calculation left to the potential are one in which 2 atoms move together, by 2.14 and 2.13 Å, with its top at 0.31 eV; one in which 2 atoms move together, by 3.99 and 2.13 Å, at 1.73 eV; one in which 2 atoms move together, by 3.16 and 2.13 Å, at 1.73 eV.", "The easiest path, which crosses the crystal along c, takes 0.31 eV, by a calculation that rests partly on structures which only the potential relaxed.", "To the potential this lattice is squeezed, with a mean pressure of 2.8 GPa, which can shift its own values.", "In the supercell the potential has 0.31 eV for the saddle that limits its own easiest path, and on the same structures, with no atom moved, a second potential, MACE-MPA-0, has 0.31 eV."]}, "run_times": {"this_property": ["The learned potential PET-OMat, relaxations and nudged elastic bands for an interstitial's hops, then single points of the smaller cell in MACE-MPA-0 (67 atoms, at least 8 paths, minima and saddles relaxed again with 199 atoms): 11 min on 16 vCPUs (AMD EPYC).", "The learned potential PET-OMat, finite-difference Hessian to precondition DFT's steps, 2 runs (67 atoms): 94 s to 1.8 min each on 4 vCPUs (AMD EPYC).", "Our DFT code, r²SCAN single point, 5 runs (67 atoms, 1 k-point, charged cell): 21 to 53 s each on 4 vCPUs, summing to 2.6 min.", "Together these used 3.4 vCPU-hours."]}}